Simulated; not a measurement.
{"formula": "LaYO3", "space_group": "Imma", "property": "infrared spectrum", "method": {"name": "r²SCAN, from the harmonic vibrations at Γ and the Born charges", "program": "dft", "known_error": "In our tests of r²SCAN on 200 measured infrared and Raman lines of 41 crystals, half of the frequencies were within 1.6% and nine in ten within 7%, soft ones worst, but no intensity was compared with a measurement."}, "notes": ["By symmetry, the optical modes are 3Ag + 2B1g + 3B2g + 4B3g, seen in Raman spectra alone; 5B1u + 4B2u + 4B3u, seen in infrared spectra alone; and 2Au, seen in neither.", "Only a few kinds of bond are examined in naming a mode's motion, so it may also stretch others.", "The lines are at their harmonic, transverse frequencies, and a negative one is imaginary. Stability away from Γ wasn't calculated. Intensities are areas, averaged over directions and for a mole of the formula as it's written. A relative one has the largest as 100, and is null where symmetry forbids the line. Brackets give the direction of the field that is absorbed. Only the main shares of the kinetic energy are given.", "The remaining notes are on the crystal's structure and ground state.", "The gap in r²SCAN is typically 20 to 30% too narrow, by our tests."], "caution": "Some of these results are doubtful; see the notes after them.", "values": {"infrared_active_lines": 13, "strongest_line_cm-1": null, "as_calculated_for_the_unstable_structure": {"strongest_line_cm-1": 283, "its_intensity_km_per_mol": 1348, "total_intensity_km_per_mol": 4799, "highest_polar_longitudinal_frequency_cm-1": 629, "lines": [{"frequency_cm-1": -59, "symmetry": "B3u (∥ a)", "relative_intensity": 16, "raman_active": false, "kinetic_energy": "O 72%, La 22%"}, {"frequency_cm-1": 98, "symmetry": "B2g", "relative_intensity": null, "raman_active": true, "kinetic_energy": "La 87%"}, {"frequency_cm-1": 130, "symmetry": "B3g", "relative_intensity": null, "raman_active": true, "kinetic_energy": "La 99%"}, {"frequency_cm-1": 142, "symmetry": "B1g", "relative_intensity": null, "raman_active": true, "kinetic_energy": "O 100%", "motion": "stretches La–O"}, {"frequency_cm-1": 157, "symmetry": "B2u (∥ b)", "relative_intensity": 0, "raman_active": false, "kinetic_energy": "Y 67%, La 32%"}, {"frequency_cm-1": 164, "symmetry": "Ag", "relative_intensity": null, "raman_active": true, "kinetic_energy": "La 99%"}, {"frequency_cm-1": 180, "symmetry": "B3u (∥ a)", "relative_intensity": 9, "raman_active": false, "kinetic_energy": "O 51%, La 26%, Y 23%", "motion": "stretches La–O"}, {"frequency_cm-1": 185, "symmetry": "B1u (∥ c)", "relative_intensity": 14, "raman_active": false, "kinetic_energy": "La 49%, Y 40%"}, {"frequency_cm-1": 198, "symmetry": "B1u (∥ c)", "relative_intensity": 6, "raman_active": false, "kinetic_energy": "Y 96%"}, {"frequency_cm-1": 220, "symmetry": "B2u (∥ b)", "relative_intensity": 71, "raman_active": false, "kinetic_energy": "O 67%, Y 18%, La 15%", "motion": "stretches La–O and Y–O"}, {"frequency_cm-1": 229, "symmetry": "B3u (∥ a)", "relative_intensity": 49, "raman_active": false, "kinetic_energy": "O 66%, Y 33%", "motion": "stretches La–O"}, {"frequency_cm-1": 240, "symmetry": "Au", "relative_intensity": null, "raman_active": false, "kinetic_energy": "Y 72%, O 28%"}, {"frequency_cm-1": 246, "symmetry": "B2g", "relative_intensity": null, "raman_active": true, "kinetic_energy": "O 88%"}, {"frequency_cm-1": 269, "symmetry": "Au", "relative_intensity": null, "raman_active": false, "kinetic_energy": "O 72%, Y 28%"}, {"frequency_cm-1": 283, "symmetry": "B2u (∥ b)", "relative_intensity": 26, "raman_active": false, "kinetic_energy": "Y 82%, O 16%"}, {"frequency_cm-1": 283, "symmetry": "B1u (∥ c)", "relative_intensity": 100, "raman_active": false, "kinetic_energy": "O 72%, Y 27%", "motion": "stretches La–O"}, {"frequency_cm-1": 334, "symmetry": "B3g", "relative_intensity": null, "raman_active": true, "kinetic_energy": "O 99%", "motion": "stretches La–O"}, {"frequency_cm-1": 366, "symmetry": "B2g", "relative_intensity": null, "raman_active": true, "kinetic_energy": "O 99%"}, {"frequency_cm-1": 374, "symmetry": "B2u (∥ b)", "relative_intensity": 6, "raman_active": false, "kinetic_energy": "O 99%", "motion": "stretches Y–O"}, {"frequency_cm-1": 386, "symmetry": "Ag", "relative_intensity": null, "raman_active": true, "kinetic_energy": "O 99%", "motion": "stretches La–O"}, {"frequency_cm-1": 406, "symmetry": "B3g", "relative_intensity": null, "raman_active": true, "kinetic_energy": "O 100%", "motion": "stretches Y–O"}, {"frequency_cm-1": 413, "symmetry": "Ag", "relative_intensity": null, "raman_active": true, "kinetic_energy": "O 100%", "motion": "stretches La–O"}, {"frequency_cm-1": 426, "symmetry": "B1u (∥ c)", "relative_intensity": 3, "raman_active": false, "kinetic_energy": "O 100%", "motion": "stretches La–O"}, {"frequency_cm-1": 469, "symmetry": "B3u (∥ a)", "relative_intensity": 38, "raman_active": false, "kinetic_energy": "O 93%", "motion": "stretches Y–O"}, {"frequency_cm-1": 504, "symmetry": "B1u (∥ c)", "relative_intensity": 17, "raman_active": false, "kinetic_energy": "O 96%", "motion": "stretches Y–O"}, {"frequency_cm-1": 510, "symmetry": "B1g", "relative_intensity": null, "raman_active": true, "kinetic_energy": "O 100%", "motion": "stretches Y–O"}, {"frequency_cm-1": 638, "symmetry": "B3g", "relative_intensity": null, "raman_active": true, "kinetic_energy": "O 100%", "motion": "stretches Y–O"}]}}, "structure": {"cell": {"a": 6.009, "b": 8.673, "c": 5.939}, "sites": [["La", "4e", 0, 0.25, 0.47], ["Y", "4a", 0, 0, 0], ["O", "4e", 0, 0.25, 0.8606], ["O", "8g", 0.25, 0.0808, 0.25]], "relaxed_in": "r²SCAN", "starting_structure": "a calculated one from the Alexandria database"}, "ground_state": {"method": "r²SCAN", "program": "dft", "energy_above_hull_meV_per_atom": 53, "magnetic_order": "none"}, "notes_on_the_results": {"notes": ["No line or strength counts as a value, since the structure is unstable.", "The Born charges, as means over directions and each element's atoms, are 4.10 for La, 3.85 for Y and −2.65 for O. A line's dipole needn't follow from the mean Born charges, since their principal values run from 3.39 to 4.84 for La and from −3.25 to −1.85 for O.", "An imaginary frequency means that in r²SCAN the crystal would distort along that vibration. Moving the atoms along the vibration at 59i cm⁻¹ would lower the space group to Ima2.", "The remaining notes are on the crystal's structure and ground state.", "Another structure of this formula, one from the Materials Project in space group Pnma, lies 37 meV per atom below the crystal."]}, "run_times": {"this_property": ["r²SCAN DFPT Γ-point phonons, permittivity and Born charges with their ground state (10 atoms, 72 k-points, further k-points of its own for the field's response): 17 s on 16 vCPUs (Intel Xeon)."]}}